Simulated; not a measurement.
{"formula": "Ni4PdSe8", "space_group": "C2/m", "property": "plasma frequency and Fermi velocity", "method": {"name": "r²SCAN", "program": "The DFT code and BoltzTraP2 26.3.1", "known_error": "In our tests on 28 metals, its plasma frequencies missed the measured ones by 13% in the median and were mostly too high, most of all in the magnets Fe and FeSn, at 1.7 and 2.6 times the measured."}, "notes": ["BoltzTraP2 interpolated the bands from 1721 irreducible k-points. The sums over the Fermi surface are at 300 K, without spin–orbit coupling. The plasma frequency is Drude's, unscreened. All electrons are taken to have one mean free path λ, which isn't calculated. Correlations that make electrons heavier are left out."], "values": {"plasma_frequency_eV": 2.94, "rms_fermi_velocity_1e5_m_per_s": 3.53, "resistivity_times_mean_free_path_1e-16_ohm_m2": 21.9, "lowest_plasma_frequency_eV": 2.7, "highest_plasma_frequency_eV": 3.16, "resistivity_times_mean_free_path_along_best_axis_1e-16_ohm_m2": 19.0, "resistivity_times_mean_free_path_along_worst_axis_1e-16_ohm_m2": 25.6}, "structure": {"cell": {"a": 11.122, "b": 7.123, "c": 8.254, "beta": 131.43}, "sites": [["Ni", "4g", 0, 0.2611, 0], ["Ni", "4i", 0.2595, 0, 0.5075], ["Pd", "2c", 0, 0, 0.5], ["Se", "4i", 0.0221, 0, 0.8338], ["Se", "4i", 0.4691, 0, 0.1694], ["Se", "8j", 0.222, 0.2518, 0.6712]], "relaxed_in": "r²SCAN", "starting_structure": "a calculated one from the Alexandria database"}, "ground_state": {"method": "r²SCAN", "program": "dft", "energy_above_hull_meV_per_atom": 26, "magnetic_order": "none"}, "notes_on_the_results": {"notes": ["The plasma frequency is 3.16 eV along b, 2.94 at 19° from the normal to the bc plane and 2.70 at 19° from c, with a root mean square of 2.94. On their own k-mesh, these sums have 0.50 states per eV and atom at the Fermi level.", "The resistivity times λ is 19.0 × 10⁻¹⁶ Ω m² along b, 22.0 at 2° from the normal to the bc plane and 25.6 at 2° from c, with a harmonic mean of 21.9."]}, "run_times": {"this_property": ["r²SCAN single point with band energies, 11 runs (13 atoms, 180 k-points): from 17 s (bands at 88 k-points) to 67 s (bands at 320 k-points) on 16 vCPUs (Intel Xeon), summing to 7.5 min.", "BoltzTraP2, band interpolation and Boltzmann transport, 4 runs (13 atoms): from 3 s (7 bands, 88 irreducible k-points) to 14 s (8 bands, 1,721 irreducible k-points) on 4 vCPUs (Intel Xeon), summing to 24 s.", "Together these used 2.0 vCPU-hours."]}}